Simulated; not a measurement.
{"formula": "LaSb", "space_group": "Fm-3m", "property": "relaxed structure and ground state", "method": {"name": "MS2", "program": "VASP 6.6.1", "in_general": "The crystal is relaxed with density functional theory in VASP, a plane-wave PAW code, using MS2, a meta-GGA functional, with spin. DFT starts from a learned potential's guess (PET-MAD or PET-OMat) where that lies near the starting structure, and from the starting structure too where the guess goes far. A few collinear magnetic orders are tried wherever a moment survives, and the relaxation keeps the starting symmetry unless such an order lowers it. All this is at 0 K, for perfectly ordered crystals, without zero-point energy, spin–orbit coupling, a Hubbard U or long-range dispersion forces. VASP gives the energies, forces and stresses, and our own optimiser moves the atoms and the cell, with the stress corrected for the finite cutoff. In our tests, runs on one structure settled in states up to 0.17 eV per atom apart, and volumes were up to 8% too small."}, "values": {"volume_Å3_per_atom": 34.26, "density_g_per_cm3": 6.32, "formation_energy_eV_per_atom": -1.286, "band_gap_eV": 0.0, "magnetic_order": "none"}, "structure": {"cell": {"a": 6.496}, "sites": [["La", "4a", 0, 0, 0], ["Sb", "4b", 0.5, 0.5, 0.5]], "relaxed_in": "MS2", "starting_structure": "a measured one from the Crystallography Open Database", "before_relaxation": {"space_group": "Fm-3m", "cell": {"a": 6.49}, "sites": [["La", "4a", 0, 0, 0], ["Sb", "4b", 0.5, 0.5, 0.5]]}}, "measured": ["Measured at an unlisted temperature: a = 6.490 Å (Abdusalyamova et al., Journal of the Less-Common Metals 166, 221, 1990; COD 1537613). The relaxed volume is 0.3% larger."], "notes_on_the_results": {"notes": ["Relaxed LaSb: space group Fm-3m, 2 atoms in the primitive cell, 34.26 Å³ per atom, 6.32 g/cm³", "Neighbours: La has 6 Sb at 3.25 Å [octahedron]. Sb has 6 La at 3.25 Å [octahedron].", "Formation energy: −1.286 eV per atom, from double hcp La (space group P6_3/mmc) and rhombohedral Sb (space group R-3m).", "Magnetism: no moments. No lower state came from starting with parallel spins.", "Band gap (MS2): none, as the valence and conduction bands overlap, by at least 0.52 eV. The density of states at the Fermi level, averaged over about 0.1 eV, is 0.12 per eV per atom."]}, "run_times": {"this_calculation": ["VASP, MS2 single point, 3 runs (2 atoms, light settings): from 23 s (4×4×4 k-mesh, spin-polarised) to 44 s (8×8×8 k-mesh) on 4 vCPUs, summing to 1.8 min.", "The learned potential PET-OMat, finite-difference Hessian to precondition DFT's relaxation, 2 runs (2 atoms): 7 to 8 s each on 4 vCPUs (Intel Xeon).", "VASP, MS2 relaxation, 2 runs (2 atoms, 3 steps): 89 s (9×9×9 k-mesh) and 3.4 min (12×12×12 k-mesh) on 4 vCPUs.", "VASP, MS2 single point with band energies (2 atoms, 9×9×9 k-mesh, bands at 259 k-points): 3.4 min on 4 vCPUs (AMD EPYC).", "Together these used 42 vCPU-minutes."]}}